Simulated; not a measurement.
{"formula": "Cr2Se3", "space_group": "R-3c", "property": "magnetic ground state among collinear orders", "method": {"name": "r²SCAN", "program": "dft", "known_error": "On insulators without a U in our tests, it told rightly whether a magnet has a net moment or is an antiferromagnet in 124 of 135, missed measured ordered moments by 0.4 μB on average, and gave an order to 9 of 22 that really have none. Its competing phases and elements may have used any of our builds. Put on one zero, their energies agreed within 0.13 meV per atom in nine of ten, but about one magnetic run in fifty ended in another state."}, "notes": ["The moments are spins alone, and a site's is that within a sphere whose radius is about 0.4 of its atom's shortest bond."], "caution": "Some of these results are doubtful; see the notes after them.", "values": {"magnetic_order": "ferromagnetic", "kind_of_order_is_decided_in_this_method": true, "net_moment_μB_per_formula_unit": 6.0, "magnetisation_T": 0.7, "site_moments_μB": {"Cr": 2.95, "Se": -0.14}, "list_of_orders": [{"order": "parallel spins", "energy_meV_per_magnetic_atom": 0}, {"order": "spins opposed in none of the Cr–Cr pairs at 3.28 Å, 1/3 at 3.70 Å and 1/3 at 4.65 Å", "energy_meV_per_magnetic_atom": 42}, {"order": "spins opposed in half of the Cr–Cr pairs at 3.28 Å, none at 3.70 Å and half at 4.65 Å", "energy_meV_per_magnetic_atom": 44}, {"order": "spins opposed in all of the Cr–Cr pairs at 3.28 Å, half at 3.70 Å and half at 4.65 Å", "energy_meV_per_magnetic_atom": 57}]}, "measured": ["Measured on Cr2Se3 (R-3): ordered moment 2.6 μB (for Cr, 6.5 K, quoted from the magnetic structure study of Adachi et al.)."], "structure": {"cell": {"a": 6.369, "c": 17.116}, "sites": [["Cr", "12c", 0, 0, 0.1542], ["Se", "18e", 0.3078, 0, 0.25]], "relaxed_in": "r²SCAN", "starting_structure": "a calculated one from the Alexandria database"}, "ground_state": {"method": "r²SCAN", "program": "dft", "energy_above_hull_meV_per_atom": 17}, "notes_on_the_results": {"notes": ["By their coarse meshes of k-points, the list's energies can be several meV off.", "The crystal lies 17 meV per atom above another structure of this formula, a measured one (COD 1527062) in space group R-3.", "This is the lowest state found from 11 collinear starts. The list's distances and energies, per Cr, are from rougher runs with fewer k-points, on the structure relaxed from parallel spins. With the two compared states relaxed and with the full k-points, the best other state lies 39 meV per Cr higher. The list leaves out further states, from +57 up.", "Calculated moments can open a gap as narrow as this crystal's in one that is really a metal, as r²SCAN's do in TaSe₂, though a real gap may also be wider."]}}